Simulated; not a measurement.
{"formula": "Ce2(CN2)NBr", "space_group": "Cmmm", "property": "refractive index and optical absorption", "method": {"name": "r²SCAN by independent particles, moved to HSE06's gap, without excitons, local fields, phonons or spin–orbit coupling", "program": "dft", "known_error": "We have no test on magnets, and in our tests on 54 other crystals with direct gaps over 1.2 eV, it missed the refractive index measured below the gap by 3% on average."}, "notes": ["Spin–orbit coupling, which is left out, splits a partly filled f shell, and may change the gap and this spectrum markedly.", "The onsets share the error of HSE06's gap. We have no test on such magnets, and in our tests on 44 magnetic insulators of 3d metals HSE06 missed the measured gap by 0.7 eV on average.", "Coordinates of k are in the reciprocal axes of the conventional cell.", "The remaining notes are on the crystal's structure and ground state.", "r²SCAN leaves the 4f electron of trivalent Ce at the Fermi level, which can make an insulator a metal. A partly filled 4f shell has several states in r²SCAN, and a calculation can end in one that is up to 0.1 eV per atom above the lowest.", "Beside the open 4f shell of trivalent Ce, Eu or Yb, the gap in r²SCAN usually opens at the 4f levels, and was 4 to 8 times too narrow in our tests on five oxides.", "r²SCAN can choose the wrong magnetic order, or give one to a crystal that really has none."], "caution": "Some of these results are doubtful; see the notes after them.", "structure": {"cell": {"a": 9.537, "b": 13.534, "c": 3.915}, "sites": [["Ce", "4g", 0.2158, 0, 0], ["Ce", "4j", 0, 0.3661, 0.5], ["C", "4e", 0.25, 0.25, 0], ["N", "4h", 0.346, 0, 0.5], ["N", "8p", 0.1736, 0.323, 0], ["Br", "4j", 0, 0.1266, 0.5]], "relaxed_in": "r²SCAN", "starting_structure": "a guess, made by putting other elements into a structure that a learned potential had relaxed, and scaling its cell"}, "values": {"refractive_index_at_long_wavelengths": 2.31, "electronic_permittivity": 5.35, "refractive_index_at_589_nm": 2.83, "refractive_index_at_589_nm_by_polarisation": {"along a": 2.85, "along b": 2.67, "along c": 2.99}, "birefringence_at_long_wavelengths": 0.149, "birefringence_at_589_nm": 0.7, "abbe_number": null, "onset_of_direct_absorption_at_1_per_μm_eV": 1.99, "onset_above_band_gap_eV": 0.04, "onset_of_direct_absorption_at_10_per_μm_eV": 2.21, "direct_absorption_at_589_nm_per_μm": 6.0, "efficiency_of_an_ideal_solar_cell_0.5_μm_thick_by_direct_absorption_percent": 22.5}, "ground_state": {"method": "r²SCAN", "program": "dft", "energy_above_hull_meV_per_atom": 0, "magnetic_order": "ferromagnetic", "kind_of_order_is_decided_in_this_method": false}, "notes_on_the_results": {"notes": ["Every transition is moved up by 1.79 eV, which makes the least direct gap 1.99 eV, as in HSE06. The band gap in HSE06 is 1.95 eV, and without phonons nothing is absorbed between the two.", "The transition across r²SCAN's least direct gap, at the zone-boundary point k = (0, 1, 0), is weak: its Kane energy 2|p|²/m is 0.10 eV, as a mean over polarisations (0.00 along a, 0.20 along b and 0.08 along c). No transition at that point up to 3.0 eV higher has a mean Kane energy of 1 eV.", "Some polarisation reaches 1 per μm at 1.99 eV, and at 2.20 eV all of them do, a spread of 0.21 eV. By axis, it is first reached at 2.11 eV along a, 1.99 eV along b and 1.99 eV along c.", "Up to 9 eV, the mean ε₂, smoothed by 0.1 eV, has peaks of 4.8 at 2.3 eV and 5.8 at 8.5 eV.", "Light of 589 nm lies above the direct gap, so the index there is the real part of a complex one, which we haven't tested and which can change fast with the wavelength. The mean index doesn't rise from 656 nm to 486, where it is 2.66 and 1.97, so it has no Abbe number.", "Sunlight (AM1.5G) offers 15.8 mA/cm² above the band gap of 1.95 eV, of which a film 500 nm thick on a mirror, with no reflection at its front, absorbs 14.8. With only the radiative loss of a perfect absorber with that gap, a film's efficiency would be 22.5%. That is as uncertain as the absorption near the edge.", "The shift exceeds the gap that it corrects, so the strength of the absorption near the edge is uncertain. Where that absorption is strong, the index is uncertain too, even at long wavelengths. In a magnet one shift for all transitions is crude, and those within an ion's own shell, which colour many such crystals, are missing. Its magnetic order, with its orbitals, has less symmetry than the given structure, and so adds to any difference between polarisations. Domains, or warmth, would average that part out. Local fields, which are strong in a molecule or a molecular ion, would lower the index most along its bonds, and can halve the birefringence. r²SCAN misplaces the f levels of Ce, so the transitions from or to them are unreliable.", "The order of its spins splits polarisations that the given structure makes alike, so the spread of the onsets is unsure, and the birefringence may owe something to that order.", "The remaining notes are on the crystal's structure and ground state.", "The magnetic order is undecided, since an order that lay near or below parallel spins in rougher runs has no final run on this structure.", "A distortion to a lower symmetry shifts atoms by up to 0.03 Å, which is averaged out in the structure that is given."]}, "run_times": {"this_property": ["HSE06 single point with band energies, with its SCF unconverged, 2 runs (14 atoms, 48 k-points, bands at 7 k-points, spin-polarised): 2.7 to 4.9 min each on 16 vCPUs (Intel Xeon).", "PBEsol+U single point, with its SCF unconverged (14 atoms, 12 k-points, spin-polarised): 8.0 min on 4 vCPUs (Intel Xeon).", "PBEsol+U single point, 2 runs (14 atoms, 12 k-points, spin-polarised): 39 s to 9.3 min each on 4 vCPUs (Intel Xeon).", "PBEsol+U search for the lowest filling of the orbitals (14 atoms, 12 k-points, spin-polarised, light settings): 2.2 min on 4 vCPUs (Intel Xeon).", "HSE06 single point with band energies (14 atoms, 48 k-points, bands at 7 k-points, spin-polarised): 32 min on 16 vCPUs (Intel Xeon).", "r²SCAN single point with independent-particle optics, with its SCF unconverged, 2 runs (14 atoms, 160 k-points, 99 empty bands, spin-polarised): 5.4 to 10 min each on 16 vCPUs (Intel Xeon).", "r²SCAN single point with independent-particle optics (14 atoms, 160 k-points, 99 empty bands, k·p interpolation between the k-points, spin-polarised): 16 min on 32 vCPUs (Intel Xeon).", "r²SCAN single point with independent-particle optics (14 atoms, 160 k-points, 1 k-point for the optics, 66 empty bands, spin-polarised): 18 min on 16 vCPUs (Intel Xeon).", "Together these used 29 vCPU-hours."]}}